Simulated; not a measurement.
{"formula": "SrMgAl", "space_group": "Imma", "property": "relaxed structure and formation energy", "method": {"name": "r²SCAN", "program": "dft", "known_error": "On alloys and other crystals with few anions or none in our tests, it missed measured formation enthalpies by 0.05 eV per atom and volumes by 1.5% on average. Its competing phases and elements may have used any of our builds. Put on one zero, their energies agreed within 0.13 meV per atom in nine of ten, but about one magnetic run in fifty ended in another state."}, "notes": ["A learned potential took the relaxation's first steps, and DFT finished it. No distortion of lower symmetry was looked for, except any that an order of spins or orbitals brings, so the crystal may be unstable against one.", "The hull is built from a list of measured and predicted phases of these elements, in the same method. Most of those were relaxed by a learned potential and then loosely by DFT, which in a few left the potential's cell as it was.", "The states at the Fermi level are averaged over about 0.1 eV.", "The formation energy is relative to fcc Sr (ferromagnetic in r²SCAN, unlike the real metal; the moments lower that metal by about 8 meV per Sr atom), hcp Mg and fcc Al.", "Our list of phases has no other structure of this formula, so none was compared."], "structure": {"cell": {"a": 6.167, "b": 6.121, "c": 8.571}, "sites": [["Sr", "4e", 0, 0.25, 0.6193], ["Mg", "4a", 0, 0, 0], ["Al", "4c", 0.25, 0.25, 0.25]], "relaxed_in": "r²SCAN", "before_relaxation": {"source": "a calculated one from the Alexandria database", "space_group": "Imma", "cell": {"a": 6.128, "b": 6.147, "c": 8.632}, "sites": [["Sr", "4e", 0, 0.25, 0.6192], ["Mg", "4a", 0, 0, 0], ["Al", "4c", 0.25, 0.25, 0.25]]}}, "values": {"formation_energy_eV_per_atom": -0.17, "energy_above_hull_meV_per_atom": 35, "cohesive_energy_eV_per_atom": 2.54, "band_gap_eV": 0.0, "states_at_fermi_level_per_eV_per_atom": 0.59, "unenhanced_sommerfeld_coefficient_mJ_per_K2_per_mol_of_atoms": 1.39, "density_g_per_cm3": 2.85, "volume_Å3_per_atom": 26.96, "magnetic_order": "none", "dimensions_of_bonding": 3, "is_polar": false, "nearest_neighbours_Å": {"Mg–Al": 3.05, "Sr–Al": 3.52}, "neighbours": {"Sr": "6 Al (2 at 3.52 and 4 at 3.61 Å), 6 Mg (4 at 3.59 and 2 at 3.60 Å) and 4 Sr (2 at 3.68 and 2 at 3.81 Å)", "Mg": "4 Al at 3.05 Å, 2 Mg at 3.06 Å and 6 Sr (4 at 3.59 and 2 at 3.60 Å) [icosahedron]", "Al": "4 Mg at 3.05 Å, 2 Al at 3.08 Å and 6 Sr (2 at 3.52 and 4 at 3.61 Å) [icosahedron]"}, "lowest_mixture_of_other_formulas": [{"formula": "SrAl2", "space_group": "Imma", "share_of_atoms": 0.5, "formation_energy_eV_per_atom": -0.3, "structure_is_from": "the Materials Project"}, {"formula": "SrMg2", "space_group": "P6_3/mmc", "share_of_atoms": 0.5, "formation_energy_eV_per_atom": -0.111, "structure_is_from": "the Materials Project"}], "energy_above_that_mixture_meV_per_atom": 35}, "notes_on_the_results": {"notes": ["The relaxed crystal is itself among the listed phases, one from Alexandria.", "No lower state came from starting with parallel or opposed spins."]}, "run_times": {"relaxation_and_ground_state": ["The learned potential PET-MAD, first guess at the structure, which DFT may not use (6 atoms): 12 s on 4 vCPUs (AMD EPYC).", "r²SCAN single point, 12 runs: from 4 s (6 atoms, 192 k-points, light settings) to 27 s (12 atoms, 96 k-points, spin-polarised, light settings) on 4 vCPUs, summing to 2.2 min.", "r²SCAN relaxation, 2 runs (6 atoms): 7 s (8×8×8 k-mesh, 3 steps) and 18 s (6×6×6 k-mesh, 5 steps) on 4 vCPUs.", "r²SCAN single point with band energies (6 atoms, 300 k-points, bands at 244 k-points): 15 s on 4 vCPUs (Intel Xeon 6975P-C).", "Together these used 12 vCPU-minutes."]}}